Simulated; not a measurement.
{"fragment": "RuO(acac)", "formula": "RuC5H7O3", "abbreviations": {"acac": "acetylacetonate, C5H7O2"}, "face": "Ru(10-15)", "about": "Part of a network of reactions for the thermal atomic layer deposition of Ru on itself. The slab was cut from the crystal at rev-vdW-DF2's lattice (a = 2.711, c = 4.276 Å), and is 7.2 Å thick, with its lowest 50% of atoms held. It has narrow (0001) terraces, between steps of both close-packed sorts. In rev-vdW-DF2's tests of this slab with Cl, CO and an adatom, a finer k-mesh than the energies' moved an energy of adsorption by up to 0.01 eV (0.6%), a wider cell (where the site was the same) by 0.01 eV (0.6%), and more held layers by 0.13 eV (7.0%), where the percentages are of those energies' mean size.", "method": "Plane-wave PAW DFT. rev-vdW-DF2 made the structures and vibrations, from starts that learned potentials proposed, and r²SCAN+rVV10, optB88-vdW and RPBE are single points on those structures. optB88-vdW is close kin to rev-vdW-DF2, so their agreement shows little, and RPBE has no dispersion, so it binds large fragments too weakly. A star marks what is adsorbed. Each fragment is alone in its cell on a clean face, where a film that grows is crowded and rough. Energies are electronic, with no zero-point energy unless they say so. The slab is Ru80, with its lowest 40 atoms held, in a cell of 1.35 nm² by 25 Å, with a dipole correction. Its k-mesh is 2×2 shifted for structures and 3×3 for energies, which are extrapolated from a Gaussian smearing of 0.2 eV. Each energy had a search for lower electronic states. rev-vdW-DF2's also tested for a magnet, and the other methods have spin only where it found one. Free molecules and solids were relaxed in rev-vdW-DF2 too, in cells and meshes of their own, and each method has one cutoff for them and the slab. Atoms count as bonded within 1.22 times the sum of their covalent radii plus 0.1 Å, and hollows of different stacking aren't told apart. Wavenumbers are with the slab held still, so by the reduced mass the stretch of a bond to one of its atoms is too low, by up to about half where that atom is much the lighter.", "search": "The learned potential PET-MAD relaxed 112 starts, which were made by docking it at random sites. It then tried 96 changes to the lowest. Another learned potential relaxed 144 more starts. DFT relaxed 5 of the proposed structures. Its state came from none of those searches' starts, but from a second search or a saddle's descent.", "known_errors": ["Against 9 binding energies of H, O and small molecules on Ru, Rh and Ir, derived from measurements, the mean absolute error was 0.33 eV (29% of the mean size) in rev-vdW-DF2, 0.49 (43%) in r²SCAN+rVV10, 0.33 (29%) in optB88-vdW and 0.29 (25%) in RPBE. In rev-vdW-DF2, all of them were too strong. RPBE's error is mostly that of NH₃ and two alkanes, which it binds too weakly or not at all. In rev-vdW-DF2, 7 differences between them of over 0.2 eV (0.61 on average) were 25% off, and 100% had the right sign. So rev-vdW-DF2 missed our pass mark (0.2 eV and 25%, with differences under 50% off and 85% right in sign). Trends between faces are barely tested. No measured case had a halogen, a precursor or a large ligand, or was on Mo or a compound.", "In all 26 whole reactions that were checked against tabulated enthalpies (of metal halides, carbonyls and RuO₄), all four methods put the way from the gaseous precursor to the film too far uphill, by a mean 1.6 to 1.9 eV a molecule (47% to 57% of the mean size). Their spread doesn't show this error, and how it's shared among the steps is unknown.", "A random 75 early fragments were searched again, about three times as hard and from another seed. In rev-vdW-DF2 that found a state over 0.1 eV lower (3% of a mean formation energy) in 6 of them, by at most 0.8 eV. The larger ones among them had had about 50 to 65 starts on PET-MAD, where later ones have 112."], "first_starts_that_became_something_else_on_PET-MAD": {"Ru(acac)* + O*": 3, "RuO* + acac*": 2, "RuHO(CH3C(O)CC(CH3)O)*": 1, "RuO(CH3C(O)CC(CH3)O)* + H*": 1}, "formation_energy_eV": {"reaction": "Ru(solid) + 5 CH4(g) + 3 H2O(g) → RuO(acac)* + 9.5 H2(g)", "rev-vdW-DF2": 2.76, "r²SCAN+rVV10": 3.04, "optB88-vdW": 2.55, "RPBE": 5.48, "range": "2.93 eV, 85% of their mean size (0.49 eV without RPBE)", "signs": "agree"}, "in_rev-vdW-DF2": {"bonded": "Ru to 5 Ru; O to 1 Ru (×2); C to 1 Ru (×2); O to 2 Ru", "bonds_to_the_slab_Å": {"Ru1–Ru(s)": [2.51, 2.52, 2.52, 2.52, 2.7], "O7–Ru(s)": [2.19], "C8–Ru(s)": [2.23], "C10–Ru(s)": [2.25], "O15–Ru(s)": [1.96], "O16–Ru(s)": [2.06, 2.07]}, "own_bonds_Å": {"C2–C6": 1.5, "Ru1–O7": 2.14, "C6–O7": 1.32, "C6–C8": 1.42, "C8–C10": 1.46, "C10–C11": 1.51, "C10–O15": 1.35, "Ru1–O16": 2.01}, "bader_charge_e": -1.21, "bader_charges_e": {"Ru1": 0.45, "C2": 0.0, "C6": 0.64, "O7": -1.09, "C8": -0.12, "C10": 0.51, "C11": 0.02, "O15": -0.99, "O16": -0.86}, "work_function_eV": {"clean": 4.87, "with_it": 4.53}, "d_band_centre_of_the_bonded_atoms_when_clean_eV": -1.42, "largest_move_of_a_slab_atom_Å": 0.15, "wavenumbers_cm-1": "66 79 90 119 139 150 151 161 195 206 227 265 279 313 325 331 378 405 474 508 557 586 608 809 842 881 963 986 987 999 1108 1199 1238 1309 1343 1345 1400 1404 1415 1420 1450 2905 2920 2955 2990 3023 3043 3066", "poses_and_their_eV_above_it_on_the_structures_mesh": [["Ru to 5 Ru; O to 1 Ru (×2); C to 1 Ru (×2); O to 2 Ru", 0.0], ["Ru to 5 Ru; C to 1 Ru (×2); O to 1 Ru; O to 2 Ru", 0.21], ["Ru to 5 Ru; C to 1 Ru (×3); O to 1 Ru; O to 2 Ru", 0.28], ["Ru to 5 Ru; C to 1 Ru (×2); O to 1 Ru; O to 2 Ru", 0.65]], "structure_Å": "Ru1 0.00 0.00 0.57; C2 -1.81 2.09 2.57; H3 -1.19 1.72 3.40; H4 -1.11 2.47 1.79; H5 -2.43 2.92 2.93; C6 -2.61 0.95 2.04; O7 -1.94 -0.04 1.48; C8 -4.01 0.89 2.25; H9 -4.43 1.75 2.79; C10 -4.91 -0.23 2.02; C11 -6.33 -0.09 2.53; H12 -6.71 0.93 2.44; H13 -7.00 -0.77 1.98; H14 -6.35 -0.38 3.60; O15 -4.45 -1.50 1.97; O16 1.77 0.19 1.50; Ru(s) 0.03 -1.43 -1.50; Ru(s) -0.29 1.40 -1.50; Ru(s) -2.40 -0.27 -0.65; Ru(s) 2.19 -1.07 -0.08; Ru(s) 1.90 1.51 -0.09; Ru(s) -4.66 0.94 0.11; Ru(s) -4.38 -1.86 0.05"}, "run_times": ["a search for a fragment's poses with the learned potential PET-MAD (96 atoms): 899 s on 16 vCPUs (AMD EPYC).", "relaxations with a learned potential, and not DFT (96 atoms): 62 s on one shared H100.", "rev-vdW-DF2 relaxation of a slab, 6 runs (80 to 96 atoms): 45 to 770 s each on 16 vCPUs (AMD EPYC, Intel Xeon).", "rev-vdW-DF2 single point on a slab, with a search for lower electronic states, 3 runs (80 to 96 atoms): 31 to 461 s each on 16 vCPUs (AMD EPYC).", "r²SCAN+rVV10 single point on a slab, with a search for lower electronic states, 2 runs (80 to 96 atoms): 170 to 250 s each on 16 vCPUs (AMD EPYC).", "optB88-vdW single point on a slab, with a search for lower electronic states, 2 runs (80 to 96 atoms): 45 to 106 s each on 16 vCPUs (AMD EPYC, Intel Xeon).", "RPBE single point on a slab, with a search for lower electronic states, 2 runs (80 to 96 atoms): 39 to 68 s each on 16 vCPUs (AMD EPYC).", "rev-vdW-DF2 force constants of an adsorbate by finite differences in the DFT code, 3 runs (96 atoms): 625 to 1,063 s each on 16 vCPUs (AMD EPYC)."]}